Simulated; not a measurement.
{"formula": "AgCu2TaSe4", "space_group": "P-42m", "property": "phonon spectrum", "method": {"name": "harmonic phonons by finite displacements in r²SCAN+rVV10", "program": "The DFT code for the forces and phonopy 4.13 for the interpolation, with our own scripts for the force constants and sums", "known_error": "In our tests of r²SCAN on insulators without moments, the highest optical frequency at Γ, without any longitudinal shift, was typically 1.3% from the measured one (91 crystals) and the entropy at 298 K 1.2% (62), with nine in ten within about 6 and 4%, but one soft polar mode was 30% too low."}, "notes": ["The force constants are from frozen waves at 6 distinct wavevectors, on a superlattice that is at least 11 Å across.", "The LO–TO splitting is from Born charges and ε∞ found by perturbation theory with r²SCAN.", "The optical frequencies at Γ are without the shift of the longitudinal modes.", "The sums over the modes are given whether or not the crystal survives to each temperature, and leave out anharmonicity and thermal expansion.", "An instability between the calculated wavevectors could be missed, as could a weak one to a uniform strain.", "The Debye temperature is that of a Debye spectrum with the same mean frequency, and can lie far from the usual one, which rests on the sound waves.", "The dispersion's lines are in the reciprocal axes of the conventional cell, and run from Γ up to the wave that doubles the primitive cell. A point with * is interpolated, which is least sure for the lowest branches, and can make a real mode imaginary. At ζ = 0 the longitudinal modes have their shift for that direction.", "The values leave out spin–orbit coupling.", "The remaining notes are on the crystal's structure and ground state.", "r²SCAN+rVV10 puts Cu's and Ag's filled d levels too high, so such a compound's gap is typically 0.6 to 1.1 eV too narrow, and can close."], "values": {"has_imaginary_modes": false, "highest_frequency_cm-1": 276, "optical_frequencies_at_gamma_cm-1": [52, 52, 71, 107, 116, 116, 130, 135, 135, 174, 174, 175, 177, 186, 187, 198, 198, 241, 269, 271, 271], "highest_longitudinal_frequency_at_gamma_cm-1": 276, "frequencies_at_zone_boundary_cm-1": {"Z": [23, 23, 51, 51, 63, 75, 102, 117, 117, 126, 135, 135, 172, 172, 174, 178, 182, 189, 197, 197, 242, 271, 271, 272], "R": [23, 48, 56, 61, 71, 73, 93, 113, 122, 129, 130, 136, 171, 172, 176, 178, 189, 193, 194, 195, 246, 270, 271, 273], "X": [30, 31, 52, 56, 66, 73, 107, 110, 121, 126, 131, 134, 169, 170, 174, 185, 190, 192, 193, 195, 245, 267, 271, 272], "A": [30, 30, 38, 75, 75, 75, 89, 106, 119, 119, 139, 150, 173, 173, 181, 186, 186, 186, 195, 200, 250, 272, 273, 273], "M": [36, 47, 47, 52, 75, 75, 108, 108, 115, 115, 137, 140, 172, 172, 181, 186, 186, 187, 193, 201, 249, 268, 271, 271]}, "dispersion_cm-1": {"(ζ, 0, 0)": {"ζ = 0": [0, 0, 0, 52, 52, 71, 107, 116, 116, 129, 135, 135, 174, 174, 175, 177, 186, 187, 198, 198, 241, 269, 271, 276], "ζ = 1/8*": [9, 13, 25, 52, 53, 70, 107, 115, 116, 129, 134, 135, 172, 174, 174, 180, 186, 188, 197, 198, 241, 269, 271, 275], "ζ = 1/4*": [18, 23, 45, 53, 57, 68, 106, 114, 118, 129, 132, 136, 169, 173, 174, 184, 186, 189, 196, 197, 243, 268, 271, 274], "ζ = 3/8*": [25, 30, 52, 54, 66, 67, 106, 112, 120, 128, 130, 135, 169, 171, 174, 185, 188, 191, 195, 196, 244, 267, 271, 272], "ζ = 1/2": [30, 31, 52, 56, 66, 73, 107, 110, 121, 126, 131, 134, 169, 170, 174, 185, 190, 192, 193, 195, 245, 267, 271, 272]}, "(ζ, ζ, 0)": {"ζ = 0": [0, 0, 0, 52, 52, 71, 107, 116, 116, 129, 135, 135, 174, 174, 175, 177, 186, 187, 198, 198, 241, 269, 271, 276], "ζ = 1/8*": [13, 21, 32, 52, 55, 69, 107, 115, 117, 129, 132, 137, 170, 174, 175, 181, 186, 188, 197, 198, 242, 269, 271, 275], "ζ = 1/4*": [28, 38, 50, 51, 64, 66, 107, 114, 117, 125, 131, 138, 169, 172, 176, 184, 186, 191, 194, 198, 245, 268, 271, 272], "ζ = 3/8*": [40, 42, 47, 53, 70, 73, 108, 111, 116, 117, 136, 139, 171, 172, 179, 186, 187, 190, 193, 200, 248, 268, 271, 271], "ζ = 1/2": [36, 47, 47, 52, 75, 75, 108, 108, 115, 115, 137, 140, 172, 172, 181, 186, 186, 187, 193, 201, 249, 268, 271, 271]}, "(0, 0, ζ)": {"ζ = 0": [0, 0, 0, 52, 52, 71, 108, 116, 116, 130, 135, 135, 174, 174, 175, 177, 186, 187, 198, 198, 241, 271, 271, 273], "ζ = 1/8*": [9, 9, 22, 52, 52, 71, 108, 116, 116, 129, 135, 135, 174, 174, 175, 176, 186, 187, 198, 198, 241, 271, 271, 273], "ζ = 1/4*": [16, 16, 41, 52, 52, 73, 107, 116, 116, 127, 135, 135, 173, 173, 176, 176, 185, 188, 197, 197, 241, 271, 271, 272], "ζ = 3/8*": [21, 21, 51, 51, 56, 74, 104, 117, 117, 126, 135, 135, 173, 173, 175, 178, 183, 188, 197, 197, 242, 271, 271, 272], "ζ = 1/2": [23, 23, 51, 51, 63, 75, 102, 117, 117, 126, 135, 135, 172, 172, 174, 178, 182, 189, 197, 197, 242, 271, 271, 272]}}, "density_of_states": {"bin_width_cm-1": 20, "percent_of_modes": [0, 6, 10, 8, 1, 11, 11, 1, 13, 20, 0, 0, 4, 12]}, "mean_frequency_cm-1": 149, "mean_frequency_by_element_cm-1": {"Ag": 90, "Cu": 141, "Ta": 157, "Se": 165}, "debye_temperature_of_the_mean_frequency_K": 285, "widest_gap_cm-1": 40, "branch_groups": [{"branches": 6, "range_cm-1": [0, 77], "kinetic_energy_percent": {"Se": 39, "Cu": 24, "Ag": 24, "Ta": 13}}, {"branches": 6, "range_cm-1": [89, 150], "kinetic_energy_percent": {"Se": 32, "Cu": 30, "Ag": 20, "Ta": 18}}, {"branches": 8, "range_cm-1": [169, 201], "kinetic_energy_percent": {"Se": 64, "Cu": 31}}, {"branches": 1, "range_cm-1": [241, 250], "kinetic_energy_percent": {"Se": 92}}, {"branches": 3, "range_cm-1": [267, 276], "kinetic_energy_percent": {"Se": 58, "Ta": 35}}], "zero_point_energy_meV_per_atom": 27.6, "vibrational_free_energy_meV_per_atom": {"50 K": 27, "100 K": 21, "200 K": -2, "298 K": -36, "600 K": -185, "1000 K": -441}, "vibrational_entropy_J_per_K_mol_atoms": {"50 K": 5.9, "100 K": 14.9, "200 K": 28.8, "298 K": 38.0, "600 K": 54.9, "1000 K": 67.6}, "isochoric_heat_capacity_J_per_K_mol_atoms": {"50 K": 9.0, "100 K": 17.0, "200 K": 22.3, "298 K": 23.7, "600 K": 24.6, "1000 K": 24.8}, "isochoric_specific_heat_at_298_K_J_per_g_K": 0.259, "mean_on_site_force_constant_N_per_m": {"Ag": 67, "Cu": 87, "Ta": 349, "Se": 151}, "rms_displacement_along_one_axis_at_298_K_Å": {"Ag": 0.152, "Cu": 0.129, "Ta": 0.09, "Se": 0.113}, "rms_displacement_along_one_axis_at_0_K_Å": {"Ag": 0.05, "Cu": 0.05, "Ta": 0.031, "Se": 0.043}, "rms_displacement_by_axis_at_298_K_Å": {"Ag": {"c": 0.103, "perpendicular to c": 0.171}, "Cu": {"c": 0.147, "perpendicular to c": 0.118}, "Ta": {"c": 0.094, "perpendicular to c": 0.087}, "Se": {"c": 0.118, "perpendicular to c": 0.111}}}, "structure": {"cell": {"a": 5.651, "c": 6.056}, "sites": [["Ag", "1a", 0, 0, 0], ["Cu", "2f", 0.5, 0, 0.5], ["Ta", "1c", 0, 0, 0.5], ["Se", "4n", 0.2555, 0.2555, 0.2748]], "relaxed_in": "r²SCAN+rVV10", "starting_structure": "a calculated one, made by putting other elements into a structure from the Materials Project or the Crystallography Open Database and relaxing it with the learned potential PET-OMat"}, "ground_state": {"method": "r²SCAN+rVV10", "program": "dft", "energy_above_hull_meV_per_atom": 0, "magnetic_order": "none"}, "notes_on_the_results": {"notes": ["The zone's boundary is listed only where a wave doubles the cell. The softest mode there has 43% of its kinetic energy on Se, 26% on Ta and 21% on Cu, and moves the atoms mostly perpendicular to c."]}, "run_times": {"this_property": ["r²SCAN+rVV10 single point, 11 runs (8 atoms, 128 k-points): 18 to 32 s each on 4 vCPUs (AMD EPYC), summing to 5.4 min.", "r²SCAN+rVV10 single point, 27 runs (16 atoms): from 17 s to 28 s (both of those: 64 k-points) on 16 vCPUs (AMD EPYC), summing to 9.6 min.", "r²SCAN DFPT permittivity and Born charges with their ground state (8 atoms, 5×5×5 k-mesh, further k-points of its own for the field's response): 80 s on 4 vCPUs (Intel Xeon Platinum 8259CL).", "phonopy, phonon spectrum and thermal properties from given force constants (8 atoms): 1 s on 4 vCPUs (Intel Xeon).", "phonopy, phonon density of states from given force constants (8 atoms): 1 s on 4 vCPUs (Intel Xeon).", "phonopy, phonon dispersion from given force constants (8 atoms): 1 s on 4 vCPUs (Intel Xeon).", "Together these used 3.0 vCPU-hours."]}}